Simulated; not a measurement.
{"formula": "Ba2Ca(PO4)2", "space_group": "C2/m", "property": "refractive index and optical absorption", "method": {"name": "r²SCAN by independent particles, moved to HSE06's gap, without excitons, local fields, phonons or spin–orbit coupling", "program": "dft", "known_error": "In our tests on 54 crystals with direct gaps over 1.2 eV, it missed the refractive index measured below the gap by 3% on average, while Abbe numbers were about a quarter too high, and absorption near the edge was often only half the measured."}, "notes": ["The remaining notes are on the crystal's structure and ground state.", "The gap in r²SCAN is typically 20 to 30% too narrow, by our tests."], "structure": {"cell": {"a": 12.39, "b": 5.45, "c": 6.821, "beta": 104.79}, "sites": [["Ba", "4i", 0.3267, 0, 0.287], ["Ca", "2a", 0, 0, 0], ["P", "4i", 0.3517, 0, 0.7916], ["O", "4i", 0.2373, 0, 0.6348], ["O", "4i", 0.4473, 0, 0.6856], ["O", "8j", 0.141, 0.2702, 0.0716]], "relaxed_in": "r²SCAN", "starting_structure": "a calculated one, made by putting other elements into a structure from the Materials Project or the Crystallography Open Database and relaxing it with the learned potential PET-OMat"}, "values": {"refractive_index_at_long_wavelengths": 1.61, "electronic_permittivity": 2.59, "refractive_index_at_589_nm": 1.62, "refractive_index_at_589_nm_by_polarisation": {"at 10° from c": 1.62, "along b": 1.62, "at 25° from a": 1.63}, "birefringence_at_long_wavelengths": 0.013, "birefringence_at_589_nm": 0.013, "abbe_number": 65, "onset_of_direct_absorption_at_1_per_μm_eV": 6.14, "onset_above_band_gap_eV": 0.59, "onset_of_direct_absorption_at_10_per_μm_eV": 7.88, "direct_absorption_at_589_nm_per_μm": 0, "efficiency_of_an_ideal_solar_cell_0.5_μm_thick_by_direct_absorption_percent": 0.0}, "ground_state": {"method": "r²SCAN", "program": "dft", "energy_above_hull_meV_per_atom": 60, "magnetic_order": "none"}, "notes_on_the_results": {"notes": ["Every transition is moved up by 1.08 eV, which makes the least direct gap 5.66 eV, as in HSE06. The band gap in HSE06 is 5.55 eV, and without phonons nothing is absorbed between the two.", "The transition across r²SCAN's least direct gap, at Γ, is weak: its Kane energy 2|p|²/m is 0.02 eV, as a mean over polarisations. The first transition at that point whose mean Kane energy is 1 eV or more lies 1.30 eV higher.", "Direct absorption that is under 1 per μm, but can still matter in a thick piece, begins at the least direct gap of 5.66 eV.", "Some polarisation reaches 1 per μm at 6.01 eV, and at 6.39 eV all of them do, a spread of 0.37 eV. The first polarisation lies along b and the last at 42° from c, 90° apart.", "Up to 13 eV, the mean ε₂, smoothed by 0.1 eV, has peaks of 2.9 at 10.2 eV and 2.9 at 11.3 eV.", "The onsets share the error of HSE06's gap. In our tests on crystals other than halides to which it gave 4 to 6 eV, HSE06 missed 14 measured band gaps by 0.4 eV on average, nearly always too narrow, and 28 edges of absorption by as much, either way."]}, "run_times": {"this_property": ["HSE06 single point with band energies (13 atoms, 30 k-points, bands at 5 k-points): 11 s on 16 vCPUs (AMD EPYC).", "r²SCAN single point with independent-particle optics, 2 runs (13 atoms, 90 k-points): 20 s (1 k-point for the optics, 43 empty bands) and 7.2 min (61 empty bands, k·p interpolation between the k-points) on 4 vCPUs (AMD EPYC).", "Together these used 33 vCPU-minutes."]}}